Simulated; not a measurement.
{"formula": "NiV2O6", "space_group": "Pbcn", "property": "refractive index and optical absorption", "method": {"name": "r²SCAN+U by independent particles, moved to HSE06's gap, without excitons, local fields, phonons or spin–orbit coupling", "program": "dft", "known_error": "We have no test on magnets, and in our tests on 54 other crystals with direct gaps over 1.2 eV, it missed the refractive index measured below the gap by 3% on average."}, "notes": ["In a magnet one shift for all transitions is crude, and those within an ion's own shell, which colour many such crystals, are missing.", "The onsets share the error of HSE06's gap. In our tests on 44 magnetic insulators of 3d metals, HSE06 missed the measured gap, mostly an edge of absorption, by 0.7 eV on average, and was usually too wide.", "Coordinates of k are in the reciprocal axes of the conventional cell.", "The remaining notes are on the crystal's structure and ground state.", "In our tests on oxides of divalent Mn or Ni, the gap in r²SCAN with a U was mostly too narrow, by up to 1.8 eV.", "r²SCAN+U can choose the wrong magnetic order, or give one to a crystal that really has none."], "caution": "The crystal's structure or ground state is in some doubt; see the notes after the results.", "structure": {"cell": {"a": 13.379, "b": 5.531, "c": 4.788}, "sites": [["Ni", "4c", 0, 0.1625, 0.25], ["V", "8d", 0.1618, 0.3191, 0.7443], ["O", "8d", 0.0829, 0.1254, 0.9003], ["O", "8d", 0.0966, 0.3945, 0.4389], ["O", "8d", 0.2463, 0.3668, 0.0913]], "relaxed_in": "r²SCAN+U (U = 2.4 eV on Ni and 1 eV on V)", "starting_structure": "a calculated one from the Materials Cloud three-dimensional crystals database, as copied in the data set Massive Atomic Diversity"}, "values": {"refractive_index_at_long_wavelengths": 2.63, "electronic_permittivity": 6.93, "refractive_index_at_589_nm": 2.84, "refractive_index_at_589_nm_by_polarisation": {"along a": 2.95, "along b": 2.68, "along c": 2.87}, "birefringence_at_long_wavelengths": 0.214, "birefringence_at_589_nm": 0.277, "abbe_number": 9.6, "onset_of_direct_absorption_at_1_per_μm_eV": 3.25, "onset_above_band_gap_eV": 0.19, "onset_of_direct_absorption_at_10_per_μm_eV": 3.34, "direct_absorption_at_589_nm_per_μm": 0, "efficiency_of_an_ideal_solar_cell_0.5_μm_thick_by_direct_absorption_percent": 2.4}, "ground_state": {"method": "r²SCAN+U", "program": "dft", "energy_above_hull_meV_per_atom": 7, "magnetic_order": "ferromagnetic", "kind_of_order_is_decided_in_this_method": false}, "notes_on_the_results": {"notes": ["Every transition is moved up by 0.93 eV, which makes the least direct gap 3.24 eV, as in HSE06. The band gap in HSE06 is 3.07 eV, and without a phonon or the flip of a spin nothing is absorbed between the two.", "The transition across r²SCAN+U's least direct gap, at a point near k = (0.17, 0.25, 0), is weak: its Kane energy 2|p|²/m is 0.04 eV, as a mean over polarisations (0.09 along a, 0.03 along b and 0.00 along c). The first transition at that point whose mean Kane energy is 1 eV or more lies 0.49 eV higher. But absorption is strong just above that gap, so the transition across the least direct gap doesn't describe the edge.", "The polarisations' onsets lie close together: their spread, from where one reaches 1 per μm to where all do, is 0.01 eV.", "Up to 10 eV, the mean ε₂, smoothed, has a peak of 11 at 4.5 eV.", "Sunlight (AM1.5G) offers 1.5 mA/cm² above the band gap of 3.07 eV, of which a film 500 nm thick on a mirror, with no reflection at its front, absorbs 0.9. With only the radiative loss of a perfect absorber with that gap, a film's efficiency would be 2.4%.", "The remaining notes are on the crystal's structure and ground state.", "The crystal lies 7 meV per atom above another structure of this formula, a measured one (COD 2002496) in space group P-1.", "The magnetic order is undecided, since the lowest states are too close to rank with confidence."]}, "run_times": {"this_property": ["HSE06 single point with band energies (36 atoms, 30 k-points, bands at 5 k-points, spin-polarised): 11 min on 16 vCPUs (Intel Xeon).", "r²SCAN+U single point with independent-particle optics, 2 runs (36 atoms, 120 k-points, spin-polarised): 96 s (1 k-point for the optics, 107 empty bands) and 21 min (147 empty bands) on 16 vCPUs (AMD EPYC).", "Together these used 8.9 vCPU-hours."]}}